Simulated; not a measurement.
{"formula": "C11H8Cl2N2O2", "space_group": "P-1", "property": "spin–orbit splittings at the band edges", "method": {"name": "r²SCAN with spin–orbit coupling", "program": "dft", "known_error": "In our tests on 11 semiconductors with no atom heavier than tellurium, r²SCAN's split-off energies were typically 5% under the measured ones (in Carrier and Wei, arXiv:cond-mat/0403409), while its gaps are usually too narrow, and its spin splittings have had only one test against measurement (Sakano et al., arXiv:1205.3005)."}, "notes": ["The bands, and so the gap, were made self-consistent with spin–orbit coupling, with no atom moved.", "The crystal has an inversion, which with time reversal keeps every level twofold, so no band's spins are split.", "Coordinates of k are in the reciprocal axes of the conventional cell.", "The remaining notes are on the crystal's structure and ground state.", "In a crystal of molecules, the gap in r²SCAN+rVV10 was typically 35 to 45% narrower than by G₀W₀ in our tests."], "structure": {"cell": {"a": 4.064, "b": 10.158, "c": 13.163, "alpha": 88.31, "beta": 85.98, "gamma": 87.82}, "sites": [["C", "2i", 0.0726, 0.1677, 0.048], ["C", "2i", 0.0868, 0.8348, 0.7706], ["C", "2i", 0.0876, 0.1106, 0.1444], ["C", "2i", 0.1204, 0.7179, 0.9632], ["C", "2i", 0.1946, 0.7433, 0.5464], ["C", "2i", 0.2742, 0.8692, 0.5965], ["C", "2i", 0.2843, 0.7216, 0.7846], ["C", "2i", 0.3003, 0.6625, 0.8808], ["C", "2i", 0.2786, 0.2411, 0.6703], ["C", "2i", 0.388, 0.6084, 0.399], ["C", "2i", 0.3957, 0.3691, 0.6834], ["H", "2i", 0.1026, 0.1869, 0.7188], ["H", "2i", 0.2103, 0.1236, 0.9836], ["H", "2i", 0.257, 0.9525, 0.5429], ["H", "2i", 0.2361, 0.5264, 0.422], ["H", "2i", 0.3268, 0.4346, 0.7448], ["H", "2i", 0.4303, 0.679, 0.721], ["H", "2i", 0.4553, 0.575, 0.892], ["H", "2i", 0.5291, 0.8629, 0.6189], ["O", "2i", 0.0107, 0.3326, 0.4196], ["O", "2i", 0.0489, 0.8987, 0.68], ["N", "2i", 0.384, 0.7192, 0.4562], ["N", "2i", 0.4096, 0.1879, 0.586], ["Cl", "2i", 0.1408, 0.6445, 0.0837], ["Cl", "2i", 0.3189, 0.9661, 0.1607]], "relaxed_in": "r²SCAN+rVV10", "starting_structure": "a measured one from the Crystallography Open Database"}, "values": {"r²SCAN_gap_without_the_coupling_eV": 2.65, "r²SCAN_gap_with_the_coupling_eV": 2.65, "valence_top_at": "zone-boundary point k = (0.5, 0, 0)", "conduction_bottom_at": "zone-boundary point k = (0, 0, 0.5)", "valence_spin_splitting_meV": 0, "valence_spin_splitting_coefficient_α_eV_Å": 0, "conduction_spin_splitting_meV": 0, "conduction_spin_splitting_coefficient_α_eV_Å": 0}, "ground_state": {"method": "r²SCAN+rVV10", "program": "dft", "energy_above_hull_meV_per_atom": 370, "magnetic_order": "none"}, "notes_on_the_results": {"notes": ["Without the coupling, neither edge is a threefold level that lies clear of the other bands, so no split-off energy is given.", "The remaining notes are on the crystal's structure and ground state.", "Its volume ends 7% smaller than in the measured structure from which it began. The calculation leaves out thermal and zero-point expansion."]}, "run_times": {"this_property": ["r²SCAN single point, 2 runs (50 atoms): 6 s (20 k-points) and 10 s (80 k-points) on 16 vCPUs (AMD EPYC).", "r²SCAN single point with band energies, 2 runs (50 atoms, 20 k-points): 10 s (bands at 53 k-points) and 12 s (bands at 14 k-points) on 16 vCPUs.", "r²SCAN+SOC single point with band energies (50 atoms, 20 k-points, with a search for the band edges over many further k-points): 17 s on 16 vCPUs (AMD EPYC).", "Together these used 15 vCPU-minutes."]}}